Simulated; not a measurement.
{"material": "amorphous SiO₂/largely crystalline HfO₂ with an oxide layer of Hg", "family": "dipole layers between amorphous silica and largely crystalline hafnia", "design": {"dopant": "Hg", "codopant": null, "share": 50}, "added_cations_1e14_per_cm2": {"Hg": 7.26}, "method": "Learned potentials made this structure. NEP89 quenched the two films, and PET-MAD relaxed them, and then, with every mass set to 25 u, melted the middle of the stack at 5000 K, held it at 3200 K for 4.5 ps, cooled it to 1400 K in 9 ps and then to 100 K, and relaxed it. r²SCAN at 500 eV (PAW, Γ point, dipole correction) then relaxed it for up to 12 steps, towards 0.12 eV/Å. Atoms tagged 0 stayed where the potentials put them, and those tagged 2 moved as one body. The undoped stacks' and crystalline oxides' values were calculated beforehand in the DFT code, with the same PAW files. A threshold shift is the vacuum step of a blank, which is the same stack with a layer of HfO₂, less this stack's.", "check_against_measurements": "This method missed its check: for six elements, differences between mean shifts were 0.32 V off, where 0.25 was allowed and predicting no change gives 0.44. That supports a large change's direction, and not its size. The other quantities are unchecked. No measured shift was compared for Hg.", "limits": "There is no silicon channel, gate metal or fixed charge, and the layer was put at the interface by hand. The potentials have no explicit long-range electrostatics. PET-MAD's energies favour large dipoles more than r²SCAN's do, so it probably exaggerates differences between layers. The slab's free faces can set its gap. The melt's height is fixed by an assumed volume for each oxide, which the added thickness mostly repeats.", "note": "This is one small glass. Its step scatters from glass to glass by 0.6 to 1.2 V, depending on the layer, so only the mean of many is a prediction. A state's shares are as the DFT code divides it among the atoms, and another division would give other shares.", "zero_of_the_shifts": "The blank only adds HfO₂ to HfO₂, which should shift nothing, yet its vacuum step lies 0.26 ± 0.05 V from that of the stack with no layer, for an unknown cause. So the zero of these shifts is unsure by about that much, and those from the blank were mostly more negative than the measured ones.", "left_out_of_the_mean_because": "the gap was under 0.2 eV", "r2SCAN": {"vacuum_step_hafnia_less_silica_eV": -0.466, "slab_gap_eV": 0.037, "highest_filled_state_shares": {"Si": 0.0, "O": 0.84, "Hf": 0.02, "Hg": 0.13}, "lowest_empty_state_shares": {"Si": 0.0, "O": 0.9, "Hf": 0.03, "Hg": 0.07}, "threshold_shift_V": -1.16, "largest_force_left_eV_per_angstrom": 0.054, "dopants": {"Hg": {"effective_coordination_number": 2.66, "oxygen_bond_angstrom": 2.143, "share_of_its_oxygens_on_Si": 0.25, "share_of_its_oxygens_on_Hf": 0.85}}, "Si_O_Si_bridges": 44, "oxygens_on_one_Si": 8, "O_O_bonds": 0}, "structure_from_the_learned_potentials": {"cell_angstrom": [10.5, 10.5, 29.0], "elements": "Si Si O O Si O O Si O Si Si Si O O O O Si Si O O O O Si O O O O O Si O Si O O O O O Si O Si O Si O O O O O O O O O Si O Si Si Si Si O Si O O O O O Si Si O O O O O O Si O O O O O O Hf O O O O O Hf O O Hf O Hf O O Hf O O O Hf Hf O Hf Hf O O Hf O O O O Hf Hf O Hf Hf Hf O O O O Hf O O O O O O O Hf O Hf Hf O O Hf O O O O Hf Hf Hf O Hf O O Hg Hg O O Hg O O Hg Hg O Hg O Hg O Hg O", "tags": "1001111011100101110100101010010110101001110001111110100011100001001110101122122121122222211111211212222112122221212111122211111121222121212111221111111111111111", "positions_angstrom": [[4.157, 2.553, 13.328], [10.06, 7.42, 6.243], [2.42, 7.739, 7.382], [3.795, 8.062, 9.688], [9.345, 2.594, 16.829], [0.65, 3.422, 9.404], [6.468, 4.8, 10.54], [6.4, 3.985, 6.79], [5.434, 10.325, 10.432], [0.543, 0.734, 12.028], [8.063, 0.763, 12.138], [7.18, 6.887, 5.937], [9.618, 8.591, 7.295], [4.439, 1.077, 12.601], [2.889, 2.609, 8.306], [0.773, 9.1, 9.482], [10.207, 3.402, 10.693], [7.743, 4.567, 9.564], [6.654, 5.325, 5.847], [10.303, 4.839, 11.433], [2.307, 5.9, 5.586], [6.117, 7.909, 5.206], [4.959, 4.776, 11.162], [0.992, 3.598, 6.78], [4.061, 4.232, 9.952], [8.722, 7.001, 5.377], [0.817, 6.518, 9.726], [6.251, 1.048, 8.353], [8.091, 9.01, 7.66], [4.855, 3.708, 12.365], [3.432, 8.661, 8.232], [1.529, 0.581, 10.697], [1.315, 0.19, 13.316], [0.709, 1.144, 8.227], [8.675, 3.366, 10.148], [4.889, 4.062, 7.359], [9.956, 6.168, 10.582], [2.571, 5.163, 8.06], [4.986, 8.916, 5.831], [2.18, 7.928, 11.611], [1.471, 0.029, 9.155], [8.036, 2.106, 13.066], [0.806, 8.001, 5.339], [0.138, 6.085, 7.004], [6.625, 2.439, 6.208], [6.796, 10.33, 12.689], [7.65, 1.114, 10.616], [6.482, 0.403, 16.382], [9.526, 0.053, 12.072], [8.629, 5.932, 9.7], [3.78, 7.75, 11.282], [2.778, 10.134, 8.224], [0.927, 7.917, 10.567], [1.266, 2.675, 8.114], [3.678, 4.028, 8.426], [6.469, 0.862, 6.729], [4.437, 6.286, 11.564], [5.259, 10.297, 12.048], [0.115, 2.324, 11.826], [7.447, 4.266, 7.989], [7.717, 10.283, 6.672], [4.834, 8.659, 7.438], [3.55, 8.438, 5.145], [6.769, 0.22, 9.62], [1.484, 5.181, 6.834], [7.299, 7.582, 7.422], [9.012, 7.725, 15.828], [7.716, 9.479, 9.157], [10.386, 4.325, 19.778], [5.354, 0.035, 5.804], [4.526, 8.85, 12.243], [2.321, 7.546, 5.767], [2.544, 7.927, 20.17], [9.06, 4.062, 16.227], [3.683, 4.384, 23.804], [6.128, 7.878, 23.852], [7.76, 0.946, 20.198], [6.448, 6.126, 22.04], [7.565, 0.878, 22.32], [10.271, 0.886, 19.962], [3.727, 6.123, 21.844], [0.165, 2.668, 17.83], [0.042, 9.469, 18.027], [8.982, 9.626, 21.843], [7.565, 4.377, 22.326], [8.936, 7.879, 23.801], [3.682, 0.879, 23.795], [2.316, 7.875, 22.322], [6.123, 0.874, 23.845], [9.239, 2.597, 19.798], [1.362, 4.633, 16.204], [9.362, 1.362, 15.763], [9.314, 9.599, 19.71], [5.175, 6.561, 18.026], [8.929, 0.88, 23.796], [9.891, 5.594, 14.031], [3.907, 9.676, 19.726], [10.23, 6.126, 23.429], [7.777, 6.233, 18.216], [2.316, 4.378, 22.326], [4.981, 9.624, 23.423], [6.447, 2.628, 22.038], [1.202, 9.627, 22.042], [1.379, 4.47, 18.365], [2.512, 4.296, 20.121], [6.127, 4.373, 23.855], [7.867, 9.569, 18.316], [8.975, 2.632, 21.844], [4.978, 6.125, 23.431], [2.313, 0.878, 22.324], [3.726, 2.634, 21.845], [9.149, 6.04, 19.693], [7.568, 7.876, 22.325], [3.044, 3.666, 15.719], [1.197, 6.126, 22.035], [2.93, 3.076, 17.782], [5.381, 9.579, 18.278], [7.863, 7.831, 20.252], [10.175, 6.118, 15.885], [8.934, 4.384, 23.801], [3.729, 9.624, 21.839], [1.196, 2.627, 22.034], [2.657, 0.925, 20.187], [2.538, 6.176, 18.259], [0.006, 6.126, 18.001], [1.285, 7.576, 15.935], [4.049, 2.75, 19.619], [5.072, 0.938, 19.88], [10.228, 9.626, 23.431], [1.316, 7.897, 18.443], [0.878, 7.874, 23.851], [0.872, 0.878, 23.853], [4.978, 2.627, 23.43], [5.011, 4.468, 19.952], [0.876, 4.374, 23.852], [7.943, 4.32, 20.234], [3.685, 7.877, 23.794], [6.526, 7.9, 18.711], [10.227, 2.627, 23.428], [4.009, 6.183, 19.689], [5.588, 2.634, 18.122], [6.556, 0.836, 18.487], [6.452, 9.625, 22.032], [8.975, 6.128, 21.843], [1.209, 9.096, 14.592], [6.566, 4.489, 18.004], [4.148, 5.149, 15.472], [5.117, 7.911, 20.174], [3.934, 7.163, 15.727], [2.664, 2.97, 13.778], [8.231, 2.216, 17.994], [4.967, 9.483, 15.867], [9.132, 3.815, 13.65], [10.37, 7.8, 19.918], [1.422, 0.824, 18.261], [2.69, 9.453, 18.091], [6.903, 1.743, 14.884], [10.024, 7.601, 11.394], [9.051, 9.747, 16.053], [4.814, 2.517, 14.818]]}, "structure_after_r2SCAN": {"cell_angstrom": [10.5, 10.5, 29.0], "elements": "Si Si O O Si O O Si O Si Si Si O O O O Si Si O O O O Si O O O O O Si O Si O O O O O Si O Si O Si O O O O O O O O O Si O Si Si Si Si O Si O O O O O Si Si O O O O O O Si O O O O O O Hf O O O O O Hf O O Hf O Hf O O Hf O O O Hf Hf O Hf Hf O O Hf O O O O Hf Hf O Hf Hf Hf O O O O Hf O O O O O O O Hf O Hf Hf O O Hf O O O O Hf Hf Hf O Hf O O Hg Hg O O Hg O O Hg Hg O Hg O Hg O Hg O", "tags": "1001111011100101110100101010010110101001110001111110100011100001001110101122122121122222211111211212222112122221212111122211111121222121212111221111111111111111", "positions_angstrom": [[4.148, 2.6, 13.274], [10.06, 7.42, 6.243], [2.42, 7.739, 7.382], [3.796, 8.081, 9.692], [9.39, 2.763, 16.716], [0.656, 3.445, 9.391], [6.483, 4.861, 10.516], [6.4, 3.985, 6.79], [5.456, 10.368, 10.439], [0.575, 0.82, 12.032], [8.083, 0.836, 12.121], [7.18, 6.887, 5.937], [9.618, 8.591, 7.295], [4.43, 1.109, 12.588], [2.889, 2.609, 8.306], [0.778, 9.142, 9.518], [10.224, 3.452, 10.685], [7.758, 4.602, 9.551], [6.654, 5.325, 5.847], [10.329, 4.894, 11.413], [2.307, 5.9, 5.586], [6.117, 7.909, 5.206], [4.981, 4.81, 11.141], [0.992, 3.598, 6.78], [4.075, 4.248, 9.945], [8.722, 7.001, 5.377], [0.846, 6.566, 9.718], [6.251, 1.048, 8.353], [8.091, 9.01, 7.66], [4.913, 3.732, 12.339], [3.432, 8.661, 8.232], [1.545, 0.643, 10.692], [1.39, 0.294, 13.303], [0.709, 1.144, 8.227], [8.686, 3.411, 10.157], [4.889, 4.062, 7.359], [9.973, 6.213, 10.552], [2.571, 5.163, 8.06], [4.986, 8.916, 5.831], [2.198, 7.96, 11.63], [1.486, 0.054, 9.164], [8.002, 2.236, 12.962], [0.806, 8.001, 5.339], [0.138, 6.085, 7.004], [6.625, 2.439, 6.208], [6.818, 10.412, 12.686], [7.713, 1.117, 10.576], [6.498, 0.601, 16.282], [9.556, 0.141, 12.134], [8.657, 5.963, 9.66], [3.797, 7.782, 11.287], [2.778, 10.134, 8.224], [0.947, 7.95, 10.584], [1.266, 2.675, 8.114], [3.678, 4.028, 8.426], [6.469, 0.862, 6.729], [4.443, 6.31, 11.555], [5.28, 10.338, 12.05], [0.138, 2.397, 11.828], [7.447, 4.266, 7.989], [7.717, 10.283, 6.672], [4.834, 8.659, 7.438], [3.55, 8.438, 5.145], [6.79, 0.227, 9.617], [1.484, 5.181, 6.834], [7.299, 7.582, 7.422], [9.069, 7.935, 15.736], [7.711, 9.469, 9.155], [10.452, 4.495, 19.688], [5.354, 0.035, 5.804], [4.559, 8.881, 12.235], [2.321, 7.546, 5.767], [2.614, 8.105, 20.0], [9.094, 4.249, 16.176], [3.744, 4.557, 23.672], [6.189, 8.052, 23.72], [7.848, 1.093, 20.059], [6.509, 6.3, 21.908], [7.626, 1.052, 22.188], [10.352, 1.045, 19.819], [3.788, 6.297, 21.712], [0.214, 2.817, 17.722], [0.067, 9.668, 17.849], [9.042, 9.799, 21.711], [7.626, 4.551, 22.194], [8.996, 8.052, 23.669], [3.743, 1.053, 23.663], [2.377, 8.049, 22.19], [6.184, 1.047, 23.713], [9.298, 2.774, 19.679], [1.359, 4.812, 16.071], [9.423, 1.565, 15.617], [9.343, 9.769, 19.594], [5.219, 6.725, 17.892], [8.99, 1.054, 23.664], [9.724, 5.743, 13.976], [3.972, 9.824, 19.606], [10.29, 6.3, 23.297], [7.816, 6.414, 18.071], [2.377, 4.551, 22.194], [5.042, 9.798, 23.292], [6.508, 2.802, 21.906], [1.262, 9.8, 21.91], [1.423, 4.633, 18.234], [2.594, 4.461, 19.984], [6.188, 4.547, 23.724], [7.907, 9.734, 18.184], [9.036, 2.805, 21.712], [5.04, 6.298, 23.3], [2.374, 1.052, 22.192], [3.787, 2.808, 21.713], [9.195, 6.216, 19.568], [7.629, 8.049, 22.193], [3.027, 3.816, 15.579], [1.258, 6.299, 21.903], [2.961, 3.242, 17.642], [5.402, 9.75, 18.151], [7.936, 8.003, 20.102], [10.177, 6.261, 15.805], [8.994, 4.557, 23.67], [3.79, 9.797, 21.707], [1.257, 2.8, 21.902], [2.733, 1.132, 19.989], [2.572, 6.335, 18.138], [0.028, 6.272, 17.89], [1.306, 7.7, 15.912], [4.094, 2.91, 19.486], [5.137, 1.101, 19.799], [10.289, 9.799, 23.299], [1.357, 8.042, 18.268], [0.939, 8.048, 23.72], [0.933, 1.052, 23.721], [5.039, 2.8, 23.298], [5.058, 4.654, 19.814], [0.937, 4.548, 23.72], [7.986, 4.485, 20.05], [3.746, 8.051, 23.662], [6.587, 8.082, 18.579], [10.288, 2.8, 23.296], [4.042, 6.375, 19.565], [5.632, 2.813, 18.026], [6.604, 0.997, 18.348], [6.513, 9.798, 21.9], [9.036, 6.302, 21.711], [1.278, 9.218, 14.576], [6.604, 4.667, 17.802], [4.177, 5.264, 15.335], [5.184, 8.078, 20.041], [4.122, 7.29, 15.553], [2.654, 3.071, 13.659], [8.282, 2.357, 17.875], [5.008, 9.677, 15.694], [8.978, 3.985, 13.531], [10.433, 7.988, 19.743], [1.454, 0.964, 18.084], [2.701, 9.657, 17.96], [6.901, 1.985, 14.814], [10.036, 7.63, 11.388], [9.109, 9.967, 15.887], [4.757, 2.573, 14.786]]}, "run_times": ["melt and quench of 2 cells with the learned potential PET-MAD, 64 runs (160 atoms): 2,447 to 7,797 s each on 4 vCPUs (AMD EPYC, Intel Xeon).", "r²SCAN relaxation, 121 runs (160 atoms): 114 to 1,939 s each on 16 vCPUs (AMD EPYC, Intel Xeon).", "HSE06 single point, 3 runs (160 atoms): 553 to 1,151 s each on 16 vCPUs (AMD EPYC, Intel Xeon)."]}